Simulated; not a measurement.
{"formula": "FeSi3", "space_group": "P2_1/m", "property": "band gap", "method": {"name": "HSE06, without phonons or spin–orbit coupling", "program": "dft", "known_error": "In our tests HSE06 closed several narrow gaps, of up to 0.3 eV, and an optical one of 0.75 eV. A zero can also be false where the real crystal has a lower symmetry."}, "notes": ["The remaining notes are on the crystal's structure and ground state.", "r²SCAN puts the magnetic metals Cr, Fe and Co too low in energy beside many of their compounds, so one that has been made can seem unstable, most of all where that element is among its competing phases."], "structure": {"cell": {"a": 4.457, "b": 3.864, "c": 6.332, "beta": 92.26}, "sites": [["Fe", "2e", 0.149, 0.25, 0.1064], ["Si", "2e", 0.0131, 0.25, 0.7363], ["Si", "2e", 0.3468, 0.25, 0.4491], ["Si", "2e", 0.6493, 0.25, 0.052]], "relaxed_in": "r²SCAN", "starting_structure": "a calculated one from the Alexandria database"}, "values": {"band_gap_eV": 0.0}, "ground_state": {"method": "r²SCAN", "program": "dft", "energy_above_hull_meV_per_atom": 127, "band_gap_eV": 0.0, "magnetic_order": "none"}, "notes_on_the_results": {"notes": ["The valence and conduction bands overlap, by at least 0.48 eV."]}, "run_times": {"this_property": ["HSE06 single point with band energies (8 atoms, 144 k-points, bands at 7 k-points): 2.3 min on 16 vCPUs (Intel Xeon)."]}}